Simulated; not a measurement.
{"property": "core-level binding energies and their shifts (XPS)", "surface": "hydroxylated anatase TiO₂(001), with 4.7 terminal OH per nm²", "species": "BF3 (boron trifluoride), adsorbed whole. Its B is bonded to 1 O of the surface. It accepts 1 hydrogen bond.", "structure_from": "r²SCAN+rVV10 in our DFT code relaxed it, after a search with a learned potential. It's the lowest structure found in which the adsorbate stays whole, and its reactions, which may lead lower, weren't searched for. In that functional it lies at -1.00 eV from the clean slab and the free adsorbate.", "series": ["Core levels after adsorption of compounds of B on hydroxylated anatase TiO₂(001), with 4.7 terminal OH per nm², changing the ligands", "Core levels after adsorption of the compounds MF3 on hydroxylated anatase TiO₂(001), with 4.7 terminal OH per nm², changing the central atom M", "Core levels after adsorption of BF3 on hydroxylated crystalline oxides, changing the oxide"], "slab": "The slab was cut from the bulk crystal, with 4 trilayers, of which the lowest 2 are held. Split water has opened every third row of its Ti–O–Ti bridges, at places that were sought with the learned potential PET-MAD and ranked in r²SCAN+rVV10. Its back has the same ending, which is held too. Here its cell has 12 H, 78 O, 36 Ti, B and 3 F in all, on 1.28 nm², which makes 0.78 of the added species per nm². The spacing of the opened rows is this cell's, and the slab leaves out the real clean face's reconstruction. One OH in six gives no hydrogen bond.", "definition": "A binding energy is the energy that takes one electron out of that atom's core shell, with the other electrons relaxed and the nuclei held, as in the main line of an X-ray photoelectron spectrum (XPS). It counts from the clean face's vacuum level, with the substrate's own lines held where they are on the clean face, as spectra are aligned in practice. A measured spectrum counts from the sample's Fermi level, and so lies several eV lower, so it's the distances between the lines here, the substrate's included, that compare with one. A shift is this line less the other, so that a positive one is a higher binding energy. Its initial-state part is the change in the depth of the shell's Kohn–Sham level without a hole, and its final-state part is the rest, which is negative where the hole is better screened. Satellites, multiplets and vibrations are left out.", "method": "Plane-wave PAW DFT in VASP 6.6.1, in r²SCAN, HSE06 and PBEsol, all on that one structure, with a cutoff of 450 eV, real-space projectors, Gaussian smearing of 0.05 eV, a shifted 2×2 mesh, and the Coulomb kernel cut off across the vacuum. The PAW files are H, O, Ti_sv, B and F. Each energy is the difference of two self-consistent total energies, with and without the hole (ΔSCF). The hole is spherical and has no spin, and the rest of the core is frozen. The runs have no spin. The electron leaves the slab. Our own classical correction turns the thin slab, with a hole in every cell, into a thick solid with one hole. It treats the hole as a charge in a layered dielectric (after Komsa and Pasquarello, Phys. Rev. Lett. 110, 095505, 2013), whose permittivity is the slab's own answer to a field in r²SCAN. With a hole the bands' fillings are held, with few or no empty bands, so VASP's warnings of too few bands and of their order are expected. The energy is minimised until a step gains under 3 meV, or for at most 16 steps (twice, if those still gain over 30), in PBEsol from the ground state's orbitals, and then in each other functional from the last one's. That aims at the state which grows out of the ground state, though where the hole pulls an empty level down, electrons can drift into it. HSE06 took one point of that mesh, plus r²SCAN's change from there to the whole mesh. Charges are Bader's, from critic2, and count the hole's own. They're only a rough guide to a shift, since a hole makes its atom's basin swell, and the border between two atoms of one element moves easily. So a species' gain of Bader electrons overstates what the hole draws from the slab, most of all where its atom is bonded to the surface. A bond here is a distance within about 0.4 Å of the sum of two covalent radii.", "scale": "The calculation gives only differences, so each functional is made to match one measured line of each element, which no shift depends on: B 1s at 199.98 eV in BCl3 gas (as given by Beach, 1985); F 1s at 694.31 eV in HF gas (as given by Beach, 1985); O 1s at 539.9 eV in H2O gas (as given by Ozaki et al., 2016); Ti 2p3/2 at 453.8 eV from the Fermi level in titanium (as given by the X-Ray Data Booklet), with HSE06 made to match r²SCAN on TiCl4 gas instead. ", "known_errors": "Our lab check was on OH, water and small molecules on oxides, half of them on TiO₂. r²SCAN missed 14 measured shifts between two lines of one element in one sample by 0.30 eV on average, or 11% of their mean size (HSE06 by 0.31 eV and PBEsol by 0.29 eV), and by 1.1 at most, and had the right sign in 14 of the 14 of 0.2 eV or more. It missed 4 distances between lines of unlike elements by 0.34 eV on average, or 0.16% (HSE06 by 0.26 eV and PBEsol by 0.53 eV), and by 0.5 at most. That met our own marks. It had no case like this one, with such a species on this sort of substrate, so these values' errors may be larger. The scale of Ti is set in a metallic crystal, and carries over to other materials less well. On such scales r²SCAN's binding energies of gases were off from measurements by -0.1 to +0.1 eV for Sn, -1.2 to -0.3 eV for Ti, -1.1 to -0.3 eV for Cr, +0.3 to +0.4 eV for Fe and +0.2 to +0.9 eV for Co (at most 0.3%), and no other element was tested. A distance between such a line and another element's has that error too, and shifts between like compounds should be surer. On the molecules by which we chose the PAW files, r²SCAN's shifts differed on average from those of all-electron PySCF, whose whole core relaxes, by 0.10 eV for B (3%; 5 molecules; 0.12 eV in the final-state part alone), 0.03 eV for F (3%; 8 molecules; 0.01 eV in the final-state part alone), 0.03 eV for O (2%; 8 molecules; 0.05 eV in the final-state part alone) and 0.09 eV for Ti (3%; 3 molecules; 0.10 eV in the final-state part alone). In tests on a few insulators and semiconductors, a line moved by 0.03 eV on average and 0.16 at most with the holes twice as far apart, at the same coverage (21 holes, in PBEsol); by 0.03 eV on average and 0.10 at most with a thicker slab (9 holes, in PBEsol); by 0.01 eV on average and 0.08 at most with a finer k-mesh (15 holes, in PBEsol); by 0.03 eV on average and 0.13 at most with a cutoff of 600 eV and exact projectors (9 holes, in r²SCAN). Between our thin slabs of one compound, the distance of the substrate's own lines from each other varies by up to about 0.4 eV (0.7 in SrTiO₃). No shift of a surface species from a free molecule was checked against measurements, and such a one also has the error of the face's vacuum level. The lines are for this coverage, and include the field of the species in the other cells. In three PBEsol tests outside metals, a quarter of the coverage moved a line by 0.14 to 0.37 eV, or 14 to 27% of the species' change to the vacuum level. A line also depends on its structure: bonds 0.02 Å shorter moved one molecule's Hf 4f by 0.22 eV.", "substrate": {"about": "Its own lines are of a hole on one atom near the clean slab's middle, which is only 5 Å under its outermost atoms, moved by their initial-state shifts to the mean of that element's atoms there.", "binding_energy_eV": {"Ti 2p3/2": {"r²SCAN": 463.5, "HSE06": 463.84, "PBEsol": 463.03}, "O 1s": {"r²SCAN": 535.65, "HSE06": 535.76, "PBEsol": 535.69}}, "standard_deviation_of_those_atoms'_levels_in_r²SCAN_eV": {"Ti": 0.06, "O": 0.12}, "electronic_permittivity_in_the_slab's_middle_in_r²SCAN": 5.6, "change_of_the_vacuum_level_from_the_clean_face's_in_r²SCAN_eV": 0.7}, "lines": [{"line": "B 1s", "atom": "B1", "which_is": "B in BF3, bonded to 3 F, and to O of the surface", "atoms_like_it_with_itself": 1, "bond_lengths_ang": {"F": [1.37, 1.38, 1.4], "surface O": [1.55]}, "height_over_the_clean_face's_outermost_heavy_atom_ang": 1.4, "binding_energy_eV": {"r²SCAN": 199.25, "HSE06": 199.17, "PBEsol": 199.12}, "shifts": [{"from": "free BF3's B bonded to 3 F", "eV": {"r²SCAN": -3.67, "HSE06": -3.68, "PBEsol": -3.62}, "initial-state_part_in_r²SCAN_eV": -1.27, "final-state_part_in_r²SCAN_eV": -2.4}], "in_r²SCAN": {"bader_charge_without_and_with_the_hole_e": [2.46, 2.33], "species'_gain_of_bader_electrons_with_the_hole": 0.41, "correction_for_the_hole's_images_already_included_eV": 2.78}}, {"line": "F 1s", "atom": "F2", "which_is": "F in BF3, bonded to B", "atoms_like_it_with_itself": 3, "bond_lengths_ang": {"B": [1.38]}, "height_over_the_clean_face's_outermost_heavy_atom_ang": 2.0, "binding_energy_eV": {"r²SCAN": 691.09, "HSE06": 691.07, "PBEsol": 691.07}, "shifts": [{"from": "free BF3's F bonded to B", "eV": {"r²SCAN": -3.72, "HSE06": -3.74, "PBEsol": -3.71}, "initial-state_part_in_r²SCAN_eV": -1.99, "final-state_part_in_r²SCAN_eV": -1.73}], "in_r²SCAN": {"bader_charge_without_and_with_the_hole_e": [-0.84, 0.0], "species'_gain_of_bader_electrons_with_the_hole": 0.1, "range_of_the_like_atoms'_initial-state_shifts_from_this_one_eV": [-0.14, 0.21], "correction_for_the_hole's_images_already_included_eV": 2.89}}, {"line": "O 1s", "atom": "O3", "which_is": "surface O bonded to H and Ti, and to B of the species", "atoms_like_it_with_itself": 1, "bond_lengths_ang": {"H": [1.03], "Ti": [1.88], "species B": [1.55]}, "hydrogen_bonds": ["donated to O, 1.44 Å from the H"], "height_over_the_clean_face's_outermost_heavy_atom_ang": -0.1, "binding_energy_eV": {"r²SCAN": 537.42, "HSE06": 537.49, "PBEsol": 537.39}, "shifts": [{"from": "the substrate's own line", "eV": {"r²SCAN": 1.77, "HSE06": 1.74, "PBEsol": 1.71}, "initial-state_part_in_r²SCAN_eV": 0.33, "final-state_part_in_r²SCAN_eV": 1.44}], "in_r²SCAN": {"bader_charge_without_and_with_the_hole_e": [-1.37, -0.83], "correction_for_the_hole's_images_already_included_eV": 2.51}}], "agreement_of_the_functionals": {"shifts_whose_sign_they_agree_on": 3, "shifts_whose_sign_they_disagree_on": 0, "their_mean_span": "0.05 eV, or 2% of the shifts' mean size"}, "clean_face's_top_atoms'_binding_energies_in_r²SCAN_eV": ["O bonded to H and Ti, 0.1 Å deep: 536.17", "O bonded to H and Ti, 0.1 Å deep: 536.97", "O bonded to 2 Ti, 0.9 Å deep: 535.73", "O bonded to 3 Ti, 1.9 Å deep: 535.79", "O bonded to 3 Ti, 3.5 Å deep: 535.63"], "structure": {"about": "In Å, with z along the outward normal. The atoms with lines are numbered, and the rest of the species and the slab's nearest atoms follow.", "cell_ang": [[11.325, 0.0, 0.0], [0.0, 11.325, 0.0], [0.0, 0.0, 24.0]], "atoms": ["B1 0.00 0.00 0.00", "F2 0.22 1.19 0.65", "O3 -0.33 0.39 -1.47", "F 1.17 -0.77 -0.05", "F -1.07 -0.70 0.47", "H -0.39 1.42 -1.53", "H 2.66 -0.02 -0.73", "Ti -0.31 -0.73 -2.98", "H 0.09 3.00 -0.63", "O -0.34 2.85 -1.48", "H -3.34 -0.03 -0.64", "O 3.33 0.29 -1.38", "O -2.19 -0.48 -3.38", "O 1.58 -0.51 -3.38", "O -0.32 -2.37 -2.35", "O -3.93 0.27 -1.35", "O -0.31 -0.38 -4.92"]}, "run_times": ["the ground state of a slab in VASP, in PBEsol and then r²SCAN, with its answer to a field (130 atoms): 1,483 s on 16 vCPUs (Intel Xeon).", "the ground state of a slab in VASP, in PBEsol and then r²SCAN and then HSE06 (130 atoms): 3,081 s on 16 vCPUs (AMD EPYC).", "a core hole of a slab in VASP, in PBEsol and then r²SCAN, 3 runs (130 atoms): 833 to 1,672 s each on 16 vCPUs (AMD EPYC, Intel Xeon).", "a core hole of a slab in VASP, in PBEsol and then r²SCAN and then HSE06, 3 runs (130 atoms): 4,160 to 4,906 s each on 16 vCPUs (AMD EPYC, Intel Xeon)."]}